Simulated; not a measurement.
{"series": "Core levels after a step on bare Rh(111): MCl₅ dissociates at its bond to Cl", "what_changes": "the central atom M", "about": "These values are gathered from the members' own records, and the series may have further members that aren't given here. A pair of members is compared in the methods that have both. The methods disagree on it if two put it in opposite orders, each by more than any stated margin, and it's otherwise too close to tell if one is within that margin. Signs are counted likewise. A percentage is null where the mean size is within the margin. Agreement between methods doesn't show that they're right.", "quantities": [{"quantity": "Cl 2p3/2 binding energy from the Fermi level, in eV", "methods_and_checks": ["Plane-wave PAW DFT in VASP 6.6.1, as the difference of total energies with and without a core hole, corrected on a surface for the hole's periodic images. Each functional takes the same structure, which r²SCAN+rVV10 in our DFT code relaxed, mostly from a learned potential's proposal. Each element's binding energies are tied to one measured line, so the functionals' agreement on their size shows little, and it's their changes between members that test them. The runs have a frozen core, and on our test molecules r²SCAN's 2p shifts of Al, Si, P and S were on average 6 to 7% larger than all-electron PySCF's, by up to 0.6 eV, and some metals' were off by as large a share or more. A small shift whose initial- and final-state parts nearly cancel can be off by a larger one. A member with unlike atoms of an element gives the sort that its note names. Unless the quantity names an element, that atom can be of another element from one member to the next, as the one that binds comes first. Outside metals each face has its own zero, its vacuum level, so a change of binding energy between faces includes that of their potentials, and spectra wouldn't show it as it stands. Members can differ in their site and coverage, and their own records have the known errors."], "members": [{"member": "Mo", "note": "2p3/2 of Cl, bonded to 3 Rh of the surface; its sort is unchecked against measurements", "r²SCAN": 198.5, "RPBE": 198.58, "PBEsol": 198.65}, {"member": "Ta", "note": "2p3/2 of Cl, bonded to 3 Rh of the surface; its sort is unchecked against measurements", "r²SCAN": 198.52, "RPBE": 198.6, "PBEsol": 198.66}, {"member": "W", "note": "2p3/2 of Cl, bonded to 3 Rh of the surface; its sort is unchecked against measurements", "r²SCAN": 198.54, "RPBE": 198.61, "PBEsol": 198.68}], "agreement": {"margin": 0.1, "all methods": {"on_each_member's_sign": {"agree": 3, "disagree": 0}, "on_each_pair's_order": {"agree": 0, "disagree": 0, "too_close_to_tell": 3}}, "RPBE against r²SCAN": {"on_each_member's_sign": {"agree": 3, "disagree": 0}, "on_each_pair's_order": {"agree": 0, "disagree": 0, "too_close_to_tell": 3}, "mean_difference": 0.0767, "mean_absolute_difference_as_percent_of_the_mean_size": 0.0, "mean_absolute_difference_in_changes_between_members_as_percent_of_their_mean_size": null}, "PBEsol against r²SCAN": {"on_each_member's_sign": {"agree": 3, "disagree": 0}, "on_each_pair's_order": {"agree": 0, "disagree": 0, "too_close_to_tell": 3}, "mean_difference": 0.143, "mean_absolute_difference_as_percent_of_the_mean_size": 0.1, "mean_absolute_difference_in_changes_between_members_as_percent_of_their_mean_size": null}}}, {"quantity": "shift from the substrate's own line, of a surface atom that the species has changed, in eV", "methods_and_checks": ["Plane-wave PAW DFT in VASP 6.6.1, as the difference of total energies with and without a core hole, corrected on a surface for the hole's periodic images. Each functional takes the same structure, which r²SCAN+rVV10 in our DFT code relaxed, mostly from a learned potential's proposal. Each element's binding energies are tied to one measured line, so the functionals' agreement on their size shows little, and it's their changes between members that test them. The runs have a frozen core, and on our test molecules r²SCAN's 2p shifts of Al, Si, P and S were on average 6 to 7% larger than all-electron PySCF's, by up to 0.6 eV, and some metals' were off by as large a share or more. A small shift whose initial- and final-state parts nearly cancel can be off by a larger one. A member with unlike atoms of an element gives the sort that its note names. Unless the quantity names an element, that atom can be of another element from one member to the next, as the one that binds comes first. Outside metals each face has its own zero, its vacuum level, so a change of binding energy between faces includes that of their potentials, and spectra wouldn't show it as it stands. Members can differ in their site and coverage, and their own records have the known errors."], "members": [{"member": "Mo", "note": "3d5/2 of surface Rh bonded to 9 Rh, and to Mo of the species; its sort is unchecked against measurements", "r²SCAN": 0.08, "RPBE": 0.09, "PBEsol": 0.08}, {"member": "Ta", "note": "3d5/2 of surface Rh bonded to 9 Rh, and to Ta of the species; its sort is unchecked against measurements", "r²SCAN": 0.17, "RPBE": 0.11, "PBEsol": 0.06}, {"member": "W", "note": "3d5/2 of surface Rh bonded to 9 Rh, and to W of the species; its sort is unchecked against measurements", "r²SCAN": 0.38, "RPBE": 0.32, "PBEsol": 0.28}], "agreement": {"margin": 0.1, "all methods": {"on_each_member's_sign": {"agree": 1, "disagree": 0, "too_close_to_tell": 2}, "on_each_pair's_order": {"agree": 2, "disagree": 0, "too_close_to_tell": 1}}, "RPBE against r²SCAN": {"on_each_member's_sign": {"agree": 2, "disagree": 0, "too_close_to_tell": 1}, "on_each_pair's_order": {"agree": 2, "disagree": 0, "too_close_to_tell": 1}, "mean_difference": -0.0367, "mean_absolute_difference_as_percent_of_the_mean_size": 20.6, "mean_absolute_difference_in_changes_between_members_as_percent_of_their_mean_size": 23.3}, "PBEsol against r²SCAN": {"on_each_member's_sign": {"agree": 1, "disagree": 0, "too_close_to_tell": 2}, "on_each_pair's_order": {"agree": 2, "disagree": 0, "too_close_to_tell": 1}, "mean_difference": -0.07, "mean_absolute_difference_as_percent_of_the_mean_size": 33.3, "mean_absolute_difference_in_changes_between_members_as_percent_of_their_mean_size": 36.7}}}]}